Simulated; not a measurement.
{"material": "amorphous SiO₂/largely crystalline HfO₂ with an oxide layer of 50% Ge and 50% Ra", "family": "dipole layers between amorphous silica and largely crystalline hafnia", "design": {"dopant": "Ra", "codopant": "Ge", "share": 50}, "added_cations_1e14_per_cm2": {"Ge": 3.63, "Ra": 3.63}, "method": "Learned potentials made this structure. NEP89 quenched the two films, and PET-MAD relaxed them, and then, with every mass set to 25 u, melted the middle of the stack at 5000 K, held it at 3200 K for 4.5 ps, cooled it to 1400 K in 9 ps and then to 100 K, and relaxed it. r²SCAN at 500 eV (PAW, Γ point, dipole correction) then relaxed it for up to 12 steps, towards 0.12 eV/Å. Atoms tagged 0 stayed where the potentials put them, and those tagged 2 moved as one body. The undoped stacks' and crystalline oxides' values were calculated beforehand in the DFT code, with the same PAW files. A threshold shift is the vacuum step of a blank, which is the same stack with a layer of HfO₂, less this stack's.", "check_against_measurements": "This method missed its check: for six elements, differences between mean shifts were 0.32 V off, where 0.25 was allowed and predicting no change gives 0.44. That supports a large change's direction, and not its size. The other quantities are unchecked. No measured shift was compared for Ge. No measured shift was compared for Ra.", "limits": "There is no silicon channel, gate metal or fixed charge, and the layer was put at the interface by hand. The potentials have no explicit long-range electrostatics. PET-MAD's energies favour large dipoles more than r²SCAN's do, so it probably exaggerates differences between layers. The slab's free faces can set its gap. The melt's height is fixed by an assumed volume for each oxide, which the added thickness mostly repeats.", "note": "This is one small glass. Its step scatters from glass to glass by 0.6 to 1.2 V, depending on the layer, so only the mean of many is a prediction. A state's shares are as the DFT code divides it among the atoms, and another division would give other shares.", "zero_of_the_shifts": "The blank only adds HfO₂ to HfO₂, which should shift nothing, yet its vacuum step lies 0.26 ± 0.05 V from that of the stack with no layer, for an unknown cause. So the zero of these shifts is unsure by about that much, and those from the blank were mostly more negative than the measured ones.", "threshold_shift_of_all_cells_V": {"mean": -0.895, "standard_error": 0.082, "cells": 118, "mean_from_the_stack_with_no_layer": -0.644}, "r2SCAN": {"vacuum_step_hafnia_less_silica_eV": -0.307, "slab_gap_eV": 4.022, "highest_filled_state_shares": {"O": 0.94, "Si": 0.0, "Hf": 0.05, "Ge": 0.0, "Ra": 0.0}, "lowest_empty_state_shares": {"O": 0.62, "Si": 0.02, "Hf": 0.16, "Ge": 0.1, "Ra": 0.1}, "threshold_shift_V": -0.147, "largest_force_left_eV_per_angstrom": 0.123, "dopants": {"Ge": {"effective_coordination_number": 3.95, "oxygen_bond_angstrom": 1.757, "share_of_its_oxygens_on_Si": 0.13, "share_of_its_oxygens_on_Hf": 0.67}, "Ra": {"effective_coordination_number": 5.96, "oxygen_bond_angstrom": 2.846, "share_of_its_oxygens_on_Si": 0.22, "share_of_its_oxygens_on_Hf": 0.83}}, "Si_O_Si_bridges": 45, "oxygens_on_one_Si": 6, "O_O_bonds": 0}, "structure_from_the_learned_potentials": {"cell_angstrom": [10.5, 10.5, 30.0], "elements": "O O Si Si Si O O O Si O O Si O O Si O Si O Si Si O O O O O Si O Si O O O O Si O Si Si O O Si O O O O Si O O O O O O Si O O Si O O O O O O Si O Si O Si Si O O O Si Si O O O O O O O Hf O O Hf O Hf O Hf Hf O Hf O Hf Hf O O Hf O O O Hf O O O O O O Hf O O Hf O O Hf O O Hf O Hf O Hf O Hf Hf Hf O Hf O Hf O O O Hf O O O O O O O O O Hf O O Hf Ge O O O O Ra Ge Ge O O O Ra Ge O O Ra Ra O O O", "tags": "11100011100110011011101000011110000000100010011110101111001111101011100022111121112122111221121122212221122111211111211112212211121212112211111211111111111111111111", "positions_angstrom": [[5.398, 10.102, 11.056], [9.58, 0.713, 10.577], [0.817, 6.768, 10.906], [5.177, 0.056, 6.918], [10.236, 8.836, 7.304], [8.065, 0.122, 8.618], [6.064, 2.274, 12.676], [2.518, 10.037, 10.188], [9.139, 3.408, 12.802], [1.141, 4.42, 7.698], [4.697, 5.555, 5.738], [0.936, 5.286, 13.233], [10.371, 2.441, 12.405], [2.021, 5.082, 5.333], [1.091, 3.98, 6.132], [1.604, 8.045, 11.505], [4.908, 9.527, 12.473], [6.965, 6.523, 6.881], [9.023, 9.978, 9.715], [4.821, 4.914, 9.548], [1.143, 6.481, 9.361], [5.476, 10.496, 8.481], [7.153, 6.69, 11.762], [4.266, 1.364, 6.519], [8.49, 2.088, 6.889], [3.159, 6.142, 5.864], [2.283, 10.496, 5.548], [5.424, 0.725, 9.899], [1.326, 5.442, 11.673], [1.464, 1.918, 10.447], [4.959, 6.355, 10.336], [9.384, 10.019, 6.508], [2.674, 8.983, 6.062], [4.204, 9.258, 6.639], [2.622, 1.268, 6.532], [8.585, 3.684, 6.545], [8.774, 4.814, 7.725], [2.877, 6.382, 7.451], [2.568, 1.064, 9.63], [6.706, 0.15, 6.312], [2.934, 7.616, 5.18], [1.292, 8.655, 6.893], [0.966, 0.064, 12.258], [8.154, 0.487, 7.039], [1.854, 2.555, 5.953], [8.223, 8.954, 10.689], [3.217, 4.674, 9.374], [5.674, 10.218, 13.694], [5.559, 3.979, 10.644], [9.471, 7.399, 7.112], [6.591, 2.931, 11.288], [7.084, 4.106, 5.954], [7.991, 6.776, 9.263], [0.317, 1.291, 11.405], [6.668, 1.719, 10.203], [4.99, 7.937, 12.466], [10.009, 3.853, 5.698], [5.543, 4.683, 8.101], [3.312, 9.819, 12.706], [9.742, 6.913, 11.208], [8.257, 7.323, 10.746], [4.993, 5.457, 12.966], [2.088, 9.551, 11.664], [2.164, 1.002, 8.091], [5.523, 6.563, 11.853], [2.068, 5.464, 8.514], [9.92, 4.71, 13.356], [4.055, 1.621, 9.921], [8.078, 3.592, 11.561], [8.352, 6.4, 7.744], [6.032, 5.204, 6.628], [10.206, 9.215, 8.885], [9.356, 3.348, 23.176], [1.85, 10.209, 22.557], [9.017, 1.59, 20.896], [2.766, 3.217, 19.245], [8.305, 2.798, 14.022], [0.22, 8.346, 17.235], [3.292, 8.609, 23.006], [2.211, 4.416, 13.835], [7.689, 9.213, 21.118], [7.634, 2.849, 19.821], [9.934, 8.693, 24.82], [5.88, 3.84, 22.136], [1.88, 1.614, 24.482], [3.061, 1.572, 22.819], [10.227, 2.126, 17.373], [0.929, 5.802, 16.579], [1.543, 7.367, 15.598], [4.11, 3.391, 22.972], [8.667, 1.43, 22.971], [1.587, 10.108, 20.52], [5.593, 3.301, 20.054], [6.791, 4.765, 23.716], [5.951, 10.38, 21.904], [4.928, 5.614, 22.006], [9.747, 7.043, 22.935], [7.193, 7.756, 24.747], [5.918, 6.629, 23.795], [2.344, 5.256, 20.923], [9.861, 10.184, 22.68], [1.485, 3.565, 22.682], [1.961, 8.66, 24.636], [6.705, 1.933, 22.263], [0.68, 6.192, 19.085], [0.607, 6.935, 24.396], [1.704, 6.824, 22.697], [1.782, 1.651, 21.06], [7.217, 1.032, 13.837], [5.182, 1.867, 17.647], [1.873, 5.04, 24.705], [4.222, 1.955, 19.372], [4.297, 0.904, 21.04], [8.002, 4.336, 18.533], [9.921, 5.175, 17.887], [0.075, 3.433, 18.908], [8.7, 5.252, 22.937], [5.388, 9.594, 17.222], [1.197, 3.63, 20.627], [2.772, 8.724, 16.78], [0.694, 6.869, 20.933], [3.004, 5.185, 22.996], [0.492, 3.397, 24.376], [4.449, 7.587, 18.908], [8.363, 8.552, 23.342], [9.876, 1.432, 24.664], [6.696, 0.538, 17.584], [10.182, 5.145, 21.304], [0.311, 0.313, 18.862], [7.36, 10.346, 23.34], [8.868, 10.283, 19.919], [9.897, 5.223, 24.717], [8.44, 1.592, 18.259], [5.377, 8.4, 22.558], [7.451, 6.85, 22.383], [2.949, 10.31, 18.768], [3.922, 6.776, 24.057], [4.288, 0.033, 23.244], [8.121, 9.335, 18.156], [2.573, 8.422, 20.985], [1.281, 10.135, 17.169], [8.488, 6.619, 17.418], [7.688, 4.312, 21.254], [0.668, 10.282, 24.27], [9.794, 9.855, 14.82], [6.669, 0.661, 19.721], [9.848, 0.358, 16.285], [1.007, 9.41, 14.978], [4.483, 4.012, 15.329], [3.525, 1.615, 14.83], [8.981, 8.241, 17.061], [3.792, 5.191, 14.271], [8.918, 0.025, 13.507], [1.622, 1.546, 16.696], [10.434, 8.826, 20.412], [7.096, 4.31, 15.843], [4.008, 8.98, 18.047], [8.715, 8.526, 15.35], [3.396, 6.605, 15.217], [3.182, 5.442, 18.097], [6.791, 6.856, 19.902], [9.702, 3.722, 16.435], [0.856, 6.75, 13.888], [6.913, 1.274, 15.725]]}, "structure_after_r2SCAN": {"cell_angstrom": [10.5, 10.5, 30.0], "elements": "O O Si Si Si O O O Si O O Si O O Si O Si O Si Si O O O O O Si O Si O O O O Si O Si Si O O Si O O O O Si O O O O O O Si O O Si O O O O O O Si O Si O Si Si O O O Si Si O O O O O O O Hf O O Hf O Hf O Hf Hf O Hf O Hf Hf O O Hf O O O Hf O O O O O O Hf O O Hf O O Hf O O Hf O Hf O Hf O Hf Hf Hf O Hf O Hf O O O Hf O O O O O O O O O Hf O O Hf Ge O O O O Ra Ge Ge O O O Ra Ge O O Ra Ra O O O", "tags": "11100011100110011011101000011110000000100010011110101111001111101011100022111121112122111221121122212221122111211111211112212211121212112211111211111111111111111111", "positions_angstrom": [[5.392, 10.106, 11.066], [9.546, 0.703, 10.585], [0.829, 6.728, 10.952], [5.177, 0.056, 6.918], [10.236, 8.836, 7.304], [8.065, 0.122, 8.618], [6.084, 2.215, 12.71], [2.501, 10.003, 10.184], [9.134, 3.374, 12.885], [1.141, 4.42, 7.698], [4.697, 5.555, 5.738], [0.959, 5.264, 13.317], [10.319, 2.363, 12.453], [2.021, 5.082, 5.333], [1.091, 3.98, 6.132], [1.658, 7.989, 11.524], [4.911, 9.54, 12.496], [6.965, 6.523, 6.881], [9.014, 9.968, 9.72], [4.83, 4.894, 9.568], [1.148, 6.445, 9.396], [5.476, 10.496, 8.481], [7.157, 6.666, 11.762], [4.266, 1.364, 6.519], [8.49, 2.088, 6.889], [3.159, 6.142, 5.864], [2.283, 10.496, 5.548], [5.417, 0.726, 9.911], [1.311, 5.411, 11.737], [1.437, 1.871, 10.475], [4.965, 6.337, 10.344], [9.384, 10.019, 6.508], [2.674, 8.983, 6.062], [4.204, 9.258, 6.639], [2.622, 1.268, 6.532], [8.585, 3.684, 6.545], [8.774, 4.814, 7.725], [2.877, 6.382, 7.451], [2.546, 1.035, 9.647], [6.706, 0.15, 6.312], [2.934, 7.616, 5.18], [1.292, 8.655, 6.893], [0.91, -0.027, 12.236], [8.154, 0.487, 7.039], [1.854, 2.555, 5.953], [8.217, 8.932, 10.678], [3.224, 4.663, 9.358], [5.666, 10.211, 13.735], [5.572, 3.955, 10.66], [9.471, 7.399, 7.112], [6.596, 2.902, 11.34], [7.084, 4.106, 5.954], [8.009, 6.76, 9.265], [0.287, 1.239, 11.439], [6.657, 1.723, 10.206], [5.024, 7.952, 12.463], [10.009, 3.853, 5.698], [5.543, 4.683, 8.101], [3.309, 9.82, 12.702], [9.752, 6.911, 11.221], [8.263, 7.302, 10.757], [4.958, 5.474, 12.971], [2.085, 9.517, 11.674], [2.164, 1.002, 8.091], [5.52, 6.556, 11.87], [2.068, 5.464, 8.514], [9.953, 4.654, 13.428], [4.033, 1.603, 9.924], [8.079, 3.567, 11.633], [8.352, 6.4, 7.744], [6.032, 5.204, 6.628], [10.206, 9.215, 8.885], [9.453, 3.348, 23.474], [1.947, 10.208, 22.856], [9.06, 1.521, 21.17], [2.957, 3.115, 19.634], [8.294, 2.784, 14.114], [0.286, 8.392, 17.483], [3.39, 8.608, 23.304], [2.248, 4.412, 13.898], [7.689, 9.31, 21.318], [7.762, 2.864, 20.104], [10.032, 8.692, 25.119], [5.997, 3.849, 22.453], [1.978, 1.613, 24.78], [3.159, 1.572, 23.118], [10.331, 2.122, 17.664], [0.877, 5.891, 16.712], [1.549, 7.39, 15.678], [4.207, 3.39, 23.27], [8.764, 1.429, 23.27], [1.891, 10.14, 20.766], [5.728, 3.449, 20.36], [6.888, 4.764, 24.015], [6.019, 10.362, 22.221], [5.032, 5.614, 22.334], [9.844, 7.042, 23.233], [7.29, 7.755, 25.045], [6.015, 6.628, 24.094], [2.473, 5.256, 21.222], [9.958, 10.183, 22.979], [1.582, 3.564, 22.981], [2.059, 8.66, 24.934], [6.734, 1.902, 22.539], [0.841, 6.139, 19.298], [0.704, 6.934, 24.694], [1.801, 6.824, 22.995], [1.787, 1.642, 21.424], [7.214, 1.029, 13.988], [5.184, 1.888, 17.786], [1.97, 5.039, 25.003], [4.556, 1.985, 19.683], [4.196, 0.716, 21.214], [8.102, 4.367, 18.85], [9.988, 5.195, 18.152], [0.207, 3.444, 19.186], [8.798, 5.252, 23.235], [5.54, 9.536, 17.618], [1.359, 3.594, 20.889], [2.892, 8.836, 16.693], [0.923, 6.781, 21.157], [3.101, 5.185, 23.295], [0.59, 3.396, 24.675], [4.357, 7.264, 18.743], [8.46, 8.551, 23.64], [9.974, 1.431, 24.962], [6.768, 0.58, 17.829], [10.324, 5.158, 21.577], [0.455, 0.347, 19.14], [7.457, 10.345, 23.638], [9.17, 10.159, 20.289], [9.994, 5.222, 25.015], [8.473, 1.679, 18.451], [5.474, 8.4, 22.857], [7.551, 6.873, 22.673], [2.959, 9.992, 18.914], [4.02, 6.775, 24.356], [4.386, 0.032, 23.542], [8.284, 9.418, 18.531], [2.823, 8.436, 21.318], [1.376, 10.124, 17.401], [8.553, 6.664, 17.801], [7.822, 4.281, 21.594], [0.766, 10.281, 24.568], [9.755, 9.876, 15.1], [6.515, 0.955, 19.872], [9.887, 0.411, 16.526], [0.942, 9.387, 15.12], [4.565, 4.065, 15.4], [3.746, 1.518, 15.134], [9.039, 8.273, 17.406], [3.821, 5.194, 14.324], [8.89, -0.011, 13.743], [1.712, 1.53, 16.926], [10.682, 8.833, 20.723], [7.201, 4.155, 16.16], [4.047, 8.788, 18.065], [8.657, 8.606, 15.722], [3.376, 6.596, 15.267], [3.177, 5.094, 17.946], [6.605, 6.785, 20.238], [9.806, 3.72, 16.723], [0.864, 6.728, 13.969], [6.855, 1.232, 15.868]]}, "run_times": ["melt and quench of 2 cells with the learned potential PET-MAD, 64 runs (164 atoms): 2,034 to 4,594 s each on 4 vCPUs (AMD EPYC, Intel Xeon).", "r²SCAN relaxation, 128 runs (164 atoms): 271 to 3,019 s each on 16 vCPUs (AMD EPYC, Intel Xeon).", "HSE06 single point, 4 runs (164 atoms): 438 to 837 s each on 16 vCPUs (AMD EPYC, Intel Xeon)."]}